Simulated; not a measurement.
{"formula": "AuBi3", "space_group": "P2_1/m", "property": "optical response and colour of a metal", "method": {"name": "r²SCAN+rVV10", "program": "dft", "known_error": "In our tests on 21 metals, its reflectance near 633 nm missed the measured one by 4 percentage points in the median, but by 19 to 28 in copper, TiN and AuAl₂, and in an earlier test by 38 in VN."}, "notes": ["The spectrum is that of independent particles, without local fields or spin–orbit coupling. The free electrons' damping isn't calculated, but taken as 0.1 eV. The transitions between bands are smeared by 0.1 eV, and their lifetimes, which would smooth peaks and dips, are left out.", "A reflectance is a flat surface's at normal incidence, and the colour is that of its mirror reflection in daylight. They and ε are means over polarisations. The film is free-standing and has that mean ε, and the sunlight is AM1.5G. The sphere is far smaller than the wavelength, and a value for a range is a mean over photon energy.", "r²SCAN+rVV10 puts the filled d bands of Au too high, so any transitions from them begin too low, in a true metal by some tenths of an eV. Local fields would change ε most for light polarised perpendicular to its layers.", "The lowest plasmon is taken as the first energy at which ε₁ rises through zero with an ε₂ under 2, or under 5 if that zero is sharp. The strongest peak of energy loss can lie far higher. Over 8 eV ε₁ often grazes zero, so the plasmon can be many eV wide, and another zero could have counted. Its energy hasn't been tested against measurement."], "caution": "The crystal's structure or ground state is in some doubt; see the notes after the results.", "structure": {"cell": {"a": 6.677, "b": 4.031, "c": 8.711, "beta": 103.38}, "sites": [["Au", "2e", 0.2343, 0.25, 0.1826], ["Bi", "2e", 0.4165, 0.25, 0.7039], ["Bi", "2e", 0.7968, 0.25, 0.06], ["Bi", "2e", 0.8337, 0.25, 0.5876]], "relaxed_in": "r²SCAN+rVV10", "starting_structure": "a calculated one from the Alexandria database"}, "values": {"unscreened_plasma_energy_of_free_electrons_eV": 5.35, "least_unscreened_plasma_energy_over_polarisations_eV": 4.31, "polarisation_of_plasmon_and_onset": "in the direction in which the crystal conducts best", "lowest_plasmon_eV": 13.96, "interband_onset_eV": null, "reflectance_percent": {"450 nm": 73, "550 nm": 73, "633 nm": 75, "650 nm": 75}, "permittivity_at_633_nm": {"ε1": -22, "ε2": 32}, "interband_ε2": {"0.5 eV": 101, "0.75 eV": 86, "1 eV": 68, "1.25 eV": 52, "1.5 eV": 46, "2 eV": 30, "3 eV": 13, "5 eV": 3.6}, "plasmonic_quality_−ε1/ε2_at_633_nm": 0.69, "colour_CIELAB": {"L*": 89, "a*": 0, "b*": 1, "C*": 1}, "sunlight_absorbed_by_an_opaque_piece_percent": 25, "daylight_through_a_10_nm_film_percent": 13, "width_of_hyperbolic_range_eV": 0.0, "absorption_of_a_small_sphere_in_water_um2_per_um3": {"400 to 700 nm": 9.3, "700 to 1350 nm": 2.6}, "mean_interband_ε2_from_800_to_2500_nm": 68}, "ground_state": {"method": "r²SCAN+rVV10", "program": "dft", "energy_above_hull_meV_per_atom": 71, "magnetic_order": "none"}, "notes_on_the_results": {"notes": ["The free electrons' plasma energy is 5.35 eV (6.4 along b, 5.1 at 6° from c and 4.3 nearly perpendicular to the bc plane). The plasmon is given for light polarised in the direction in which the crystal conducts best. With the transitions between bands, the lowest plasmon lies at 13.96 eV, where that polarisation's ε₁ rises through zero and ε₂, with the free electrons' part, is 0.93.", "For light polarised in the direction in which the crystal conducts best, the ε₂ of the transitions between bands is already over 1 at 0.3 eV, the lowest energy that is looked at, so no onset is given. A clear window, in which it stays under 1 just above the plasmon, is looked for only where the plasmon lies under 5 eV.", "At 633 nm, depending on the polarisation, the reflectance runs from 71 to 77%, a contrast of 6 points.", "The absorption of a small sphere of it in water has no strong, clear peak between 0.5 and 5 eV, but rises to 127 μm² per μm³ by 5 eV. The sphere's plasmon needs ε₁ near −3.5 and a small ε₂.", "The remaining notes are on the crystal's structure and ground state.", "Learned potentials relaxed some other structures of this formula and put them higher, and DFT didn't calculate them, so one may still be lower."]}, "run_times": {"this_property": ["r²SCAN+rVV10 single point with independent-particle optics (8 atoms, 270 k-points, 129 bands, k·p interpolation between the k-points): 39 s on 16 vCPUs (AMD EPYC)."]}}